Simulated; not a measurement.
{"formula": "Cs3Tb3PuS8", "space_group": "R-3m", "property": "band gap", "method": {"name": "HSE06, without phonons or spin–orbit coupling", "program": "our DFT code", "known_error": "We have no test on such magnets, and in our tests on four magnetic dioxides of actinides HSE06 missed the measured gap by 0.3 eV on average."}, "notes": ["The least direct gap is taken within one spin.", "Real 4f levels can lie within the gap, and absorb light below it.", "Spin–orbit coupling, which is left out, splits a partly filled f shell, and may change this gap markedly.", "Coordinates of k are in the reciprocal axes of the conventional cell.", "The remaining notes are on the crystal's structure and ground state.", "Tb is calculated as trivalent, with its 4f electrons held in the core, so their moment and levels are left out. Its PAW file is pslibrary's, regenerated with an added f projector that was set by agreement with VASP.", "A partly filled 5f shell has several states in r²SCAN, and a calculation can end in one that is up to 0.1 eV per atom above the lowest, with another gap and another ranking of the magnetic orders.", "r²SCAN puts the filled 5f levels of plutonium too high and the empty ones too low, so the real gap may be much wider than r²SCAN's.", "The ground state's values with spin–orbit coupling are our DFT code's without it, plus the changes that VASP finds in r²SCAN, since our DFT code can't add it with our PAW files that hold 4f electrons in the core.", "r²SCAN+rVV10 can choose the wrong magnetic order, or give one to a crystal that really has none."], "caution": "The crystal's structure or ground state is in some doubt; see the notes after the results.", "values": {"band_gap_eV": 1.95, "gap_type": "indirect", "valence_top_at": "Γ", "conduction_bottom_at": "zone-boundary point k = (0, 0.5, 1)", "least_direct_gap_eV": 2.09, "least_direct_gap_at": "zone-boundary point k = (0, 0.5, 1)", "band_gap_with_spin_orbit_eV": null}, "structure": {"cell": {"a": 8.066, "c": 24.4}, "sites": [["Cs", "9d", 0.5, 0, 0.5], ["Tb", "9e", 0.5, 0, 0], ["Pu", "3a", 0, 0, 0], ["S", "6c", 0, 0, 0.2727], ["S", "18h", 0.1636, 0.8364, 0.0596]], "relaxed_in": "r²SCAN+rVV10", "starting_structure": "a calculated one from the Alexandria database"}, "ground_state": {"method": "r²SCAN+rVV10", "program": "our DFT code", "energy_above_hull_meV_per_atom": 9, "band_gap_eV": 0.83, "band_gap_with_spin_orbit_eV": 0.9, "magnetic_order_without_4f_moments": "ferromagnetic", "kind_of_order_is_decided_in_this_method": false}, "notes_on_the_results": {"notes": ["Both edges belong to the majority spin.", "HSE06 with spin–orbit coupling isn't set up here for magnets. The change that the coupling makes in VASP's r²SCAN would leave a gap of 2.01 eV, but what it does to this partly filled shell there needn't hold in HSE06.", "The remaining notes are on the crystal's structure and ground state.", "The ground state's moments on plutonium are the spins alone, without the orbital moments that spin–orbit coupling brings. The real moments on plutonium, and their order, may be quite different, or they may vanish.", "The magnetic order is undecided, since the lowest states are too close to rank with confidence.", "The gap depends on the order: in r²SCAN+rVV10 and on the same k-points, another state, with opposed spins and no net moment, has a gap that is 0.13 eV wider."]}, "run_times": {"this_property": ["Our DFT code, HSE06 single point with band energies, 2 runs (15 atoms, 16 k-points, bands at 5 k-points, spin-polarised): 13 to 16 min each on 16 vCPUs (Intel Xeon).", "Our DFT code, PBEsol+U single point, 2 runs (15 atoms, 9 k-points, spin-polarised): 20 s to 2.1 min each on 4 vCPUs (Intel Xeon).", "Our DFT code, PBEsol+U search for the lowest filling of the orbitals (15 atoms, 9 k-points, spin-polarised, light settings): 2.3 min on 4 vCPUs (Intel Xeon).", "Together these used 7.9 vCPU-hours."]}}